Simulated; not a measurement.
{"formula": "SrAgSb", "space_group": "P-62m", "property": "band gap", "method": {"name": "HSE06, without phonons or spin–orbit coupling, but for the values that name the coupling", "program": "dft", "known_error": "In our tests HSE06 closed several narrow gaps, of up to 0.3 eV, and an optical one of 0.75 eV. A zero can also be false where the real crystal has a lower symmetry."}, "notes": ["The change that spin–orbit coupling makes to the gap is from HSE06 made self-consistent with it.", "A gap that the coupling opens usually lies between inverted bands.", "The remaining notes are on the crystal's structure and ground state.", "The ground state's two gaps alone don't show whether spin–orbit coupling has inverted the bands."], "caution": "The crystal's structure or ground state is in some doubt; see the notes after the results.", "values": {"band_gap_eV": 0.0, "band_gap_with_spin_orbit_eV": 0.07}, "structure": {"cell": {"a": 7.698, "c": 4.714}, "sites": [["Sr", "3f", 0.4228, 0, 0], ["Ag", "3g", 0.7582, 0, 0.5], ["Sb", "1a", 0, 0, 0], ["Sb", "2d", "1/3", "2/3", 0.5]], "relaxed_in": "r²SCAN+rVV10", "starting_structure": "a calculated one from the Open Quantum Materials Database"}, "ground_state": {"method": "r²SCAN+rVV10", "program": "dft", "energy_above_hull_meV_per_atom": 57, "band_gap_eV": 0.0, "band_gap_with_spin_orbit_eV": 0.1, "magnetic_order": "none"}, "notes_on_the_results": {"notes": ["The bands touch, cross or nearly do, so any gap is under 0.05 eV.", "The band edges aren't followed once the gap has closed, so how far the bands overlap or have crossed is unknown.", "The remaining notes are on the crystal's structure and ground state.", "The crystal lies 57 meV per atom above another structure of this formula, one built by analogy with a form of CaAgSb, in space group P6_3/mmc.", "The ground state's bands, in r²SCAN+rVV10, touch or overlap only slightly, and that functional can close a real gap."]}, "run_times": {"this_property": ["HSE06 single point with band energies (9 atoms, 96 k-points, bands at 2 k-points): 86 s on 16 vCPUs (Intel Xeon).", "HSE06+SOC single point with band energies, 6 runs (9 atoms, 96 k-points): from 5.8 min (bands at 2 k-points) to 14 min (bands at 10 k-points) on 32 vCPUs (Intel Xeon), summing to 54 min.", "Together these used 29 vCPU-hours."]}}